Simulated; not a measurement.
{"formula": "CaLaIrPd", "space_group": "F-43m", "property": "relaxed structure and formation energy", "method": {"name": "r²SCAN", "program": "our DFT code", "known_error": "On alloys and other crystals with few anions or none in our tests, it missed measured formation enthalpies by 0.05 eV per atom and volumes by 1.5% on average. Its competing phases and elements may have used any of our builds. Put on one zero, their energies agreed within 0.13 meV per atom in nine of ten, but about one magnetic run in fifty ended in another state."}, "notes": ["A learned potential took the relaxation's first steps, and DFT finished it. No distortion of lower symmetry was looked for, except any that an order of spins or orbitals brings, so the crystal may be unstable against one.", "The hull is built from a list of measured and predicted phases of these elements, in the same method. Most of those were relaxed by a learned potential and then loosely by DFT, which in a few left the potential's cell as it was.", "In our tests the cohesive energies of 22 transition metals missed by 0.4 eV per atom on average, and a compound carries its elements' errors in proportion.", "The states at the Fermi level are averaged over about 0.1 eV.", "Our list of phases has no other structure of this formula, so none was compared."], "values": {"formation_energy_eV_per_atom": -0.641, "energy_above_hull_meV_per_atom": 97, "cohesive_energy_eV_per_atom": 4.95, "band_gap_eV": 0.0, "states_at_fermi_level_per_eV_per_atom": 0.21, "unenhanced_sommerfeld_coefficient_mJ_per_K2_per_mol_of_atoms": 0.49, "density_g_per_cm3": 8.99, "volume_Å3_per_atom": 22.06, "magnetic_order": "none", "formation_energy_with_spin_orbit_eV_per_atom": -0.618, "band_gap_with_spin_orbit_eV": 0.0, "states_at_fermi_level_with_spin_orbit_per_eV_per_atom": null, "dimensions_of_bonding": 3, "is_polar": false, "nearest_neighbours_Å": {"Ca–Ir": 3.06, "Ca–Pd": 3.06, "La–Ir": 3.06}, "neighbours": {"Ca": "4 Ir at 3.06 Å, 4 Pd at 3.06 Å and 6 La at 3.53 Å", "La": "4 Ir at 3.06 Å, 4 Pd at 3.06 Å and 6 Ca at 3.53 Å", "Ir": "4 La at 3.06 Å, 4 Ca at 3.06 Å and 6 Pd at 3.53 Å", "Pd": "4 Ca at 3.06 Å, 4 La at 3.06 Å and 6 Ir at 3.53 Å"}, "lowest_mixture_of_other_formulas": [{"formula": "Ca3Pd2", "space_group": "R-3", "share_of_atoms": 0.417, "formation_energy_eV_per_atom": -0.621, "structure_is_from": "the Materials Project"}, {"formula": "La2IrPd", "space_group": "P2_1/m", "share_of_atoms": 0.333, "formation_energy_eV_per_atom": -0.851, "structure_is_from": "OQMD"}, {"formula": "LaIr2", "space_group": "Fd-3m", "share_of_atoms": 0.25, "formation_energy_eV_per_atom": -0.781, "structure_is_from": "the Materials Project"}], "energy_above_that_mixture_meV_per_atom": 97}, "structure": {"cell": {"a": 7.067}, "sites": [["Ca", "4a", 0, 0, 0], ["La", "4b", 0.5, 0.5, 0.5], ["Ir", "4c", 0.25, 0.25, 0.25], ["Pd", "4d", 0.75, 0.75, 0.75]], "relaxed_in": "r²SCAN", "before_relaxation": {"source": "a calculated one from the Alexandria database", "space_group": "F-43m", "cell": {"a": 7.107}, "sites": [["Ca", "4a", 0, 0, 0], ["La", "4b", 0.5, 0.5, 0.5], ["Ir", "4c", 0.25, 0.25, 0.25], ["Pd", "4d", 0.75, 0.75, 0.75]]}}, "notes_on_the_results": {"notes": ["The values with spin–orbit coupling rest on a further run, with no atom moved. All the others leave it out. In our tests on six compounds, our DFT code and VASP differed by 0.01 eV per atom on average in the coupling's effect on the formation energy. The states vary steeply with energy near the Fermi level, so their average can be far from the density at that level itself.", "The formation energy is relative to fcc Ca, double hcp La, fcc Ir and fcc Pd (ferromagnetic in r²SCAN, unlike the real metal; the moments lower that metal by about 10 meV per Pd atom).", "No lower state came from starting with parallel spins.", "It has no gap, as the valence and conduction bands overlap, by at least 0.47 eV.", "With spin–orbit coupling it has no gap, as the valence and conduction bands overlap by at least 0.42 eV. Without it there is none, as they overlap by at least 0.47 eV. The two overlaps come from different k-points, so a change in them needn't all be the coupling's."]}, "run_times": {"relaxation_and_ground_state": ["The learned potential PET-MAD, first guess at the structure, which DFT may not use (4 atoms): 14 s on 4 vCPUs (AMD EPYC).", "Our DFT code, r²SCAN single point, 4 runs (4 atoms): from 4 s (5×5×5 k-mesh, spin-polarised) to 9 s (7×7×7 k-mesh, spin-polarised, light settings) on 4 vCPUs (Intel Xeon), summing to 23 s.", "Our DFT code, r²SCAN relaxation, 2 runs (4 atoms, 4 steps): 14 s (432 k-points) and 16 s (13×13×13 k-mesh) on 4 vCPUs (Intel Xeon).", "Our DFT code, r²SCAN single point with band energies, 3 runs (4 atoms, 8×8×8 k-mesh): from 8 s (bands at 15 k-points) to 18 s (bands at 298 k-points) on 4 vCPUs (Intel Xeon), summing to 43 s.", "Our DFT code, r²SCAN single point with density of states (4 atoms, 12×12×12 k-mesh): 14 s on 4 vCPUs (Intel Xeon).", "Our DFT code, r²SCAN+SOC single point with density of states (4 atoms, 12×12×12 k-mesh): 7 s on 16 vCPUs (AMD EPYC).", "Our DFT code, r²SCAN+SOC single point with band energies (4 atoms, 12×12×12 k-mesh, bands at 9 k-points): 13 s on 16 vCPUs (Intel Xeon).", "Together these used 14 vCPU-minutes."]}}